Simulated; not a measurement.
{"material": "amorphous SiO₂/largely crystalline HfO₂ with an oxide layer of 75% Sr and 25% Lu", "family": "dipole layers between amorphous silica and largely crystalline hafnia", "design": {"dopant": "Sr", "codopant": "Lu", "share": 25}, "added_cations_1e14_per_cm2": {"Lu": 1.81, "Sr": 5.44}, "method": "Learned potentials made this structure. NEP89 quenched the two films, and PET-MAD relaxed them, and then, with every mass set to 25 u, melted the middle of the stack at 5000 K, held it at 3200 K for 4.5 ps, cooled it to 1400 K in 9 ps and then to 100 K, and relaxed it. r²SCAN at 500 eV (PAW, Γ point, dipole correction) then relaxed it for up to 12 steps, towards 0.12 eV/Å. Atoms tagged 0 stayed where the potentials put them, and those tagged 2 moved as one body. The undoped stacks' and crystalline oxides' values were calculated beforehand in the DFT code, with the same PAW files. A threshold shift is the vacuum step of a blank, which is the same stack with a layer of HfO₂, less this stack's.", "check_against_measurements": "This method missed its check: for six elements, differences between mean shifts were 0.32 V off, where 0.25 was allowed and predicting no change gives 0.44. That supports a large change's direction, and not its size. The other quantities are unchecked. No measured shift was compared for Lu. Measured with Sr alone, in other stacks: the most negative of five caps of unknown dose (Kirsch et al., Applied Physics Letters, 2008), whose shifts were 0.25 to 0.6 V in size (Sivasubramani et al., VLSI Symposium 2007).", "limits": "There is no silicon channel, gate metal or fixed charge, and the layer was put at the interface by hand. The potentials have no explicit long-range electrostatics. PET-MAD's energies favour large dipoles more than r²SCAN's do, so it probably exaggerates differences between layers. The slab's free faces can set its gap. The melt's height is fixed by an assumed volume for each oxide, which the added thickness mostly repeats.", "note": "This is one small glass. Its step scatters from glass to glass by 0.6 to 1.2 V, depending on the layer, so only the mean of many is a prediction. A state's shares are as the DFT code divides it among the atoms, and another division would give other shares.", "zero_of_the_shifts": "The blank only adds HfO₂ to HfO₂, which should shift nothing, yet its vacuum step lies 0.26 ± 0.05 V from that of the stack with no layer, for an unknown cause. So the zero of these shifts is unsure by about that much, and those from the blank were mostly more negative than the measured ones.", "threshold_shift_of_all_cells_V": {"mean": -1.041, "standard_error": 0.085, "cells": 128, "mean_from_the_stack_with_no_layer": -0.776}, "r2SCAN": {"vacuum_step_hafnia_less_silica_eV": -1.877, "slab_gap_eV": 3.78, "highest_filled_state_shares": {"Si": 0.02, "O": 0.96, "Hf": 0.0, "Sr": 0.02, "Lu": 0.0}, "lowest_empty_state_shares": {"Si": 0.0, "O": 0.4, "Hf": 0.6, "Sr": 0.0, "Lu": 0.0}, "threshold_shift_V": 0.404, "largest_force_left_eV_per_angstrom": 0.12, "dopants": {"Lu": {"effective_coordination_number": 5.06, "oxygen_bond_angstrom": 2.184, "share_of_its_oxygens_on_Si": 0.3, "share_of_its_oxygens_on_Hf": 0.7}, "Sr": {"effective_coordination_number": 4.93, "oxygen_bond_angstrom": 2.498, "share_of_its_oxygens_on_Si": 0.57, "share_of_its_oxygens_on_Hf": 0.43}}, "Si_O_Si_bridges": 45, "oxygens_on_one_Si": 7, "O_O_bonds": 0}, "structure_from_the_learned_potentials": {"cell_angstrom": [10.5, 10.5, 29.0], "elements": "Si Si O O O O O Si O O Si O O O Si O O O Si O O Si Si O O O O Si O O O O Si O Si O Si O Si O O O O O Si O Si Si Si O O Si Si O O O O O O Si O O O O O Si O Si Si O Si O O O O Hf O Hf Hf Hf O O O O O O Hf Hf Hf O O O Hf Hf Hf O O O O O Hf O O O O Hf Hf O O Hf O Hf O O O Hf Hf O O O Hf Hf O O Hf O Hf Hf O Hf O Hf O O O O O O O O O O O O Sr Lu Sr O Sr O O O O O O O Lu Sr Sr O Sr", "tags": "00011101010000001100100100011011000111101101111110000000010110110001011022212212211211211212211211212222111122221212121212111122212211111111222211111111111111111", "positions_angstrom": [[7.484, 8.54, 6.189], [7.099, 0.85, 6.177], [1.597, 6.34, 5.846], [5.855, 9.22, 14.293], [5.113, 4.027, 12.07], [8.319, 0.194, 11.446], [4.735, 9.194, 8.855], [3.281, 8.399, 11.511], [6.748, 2.186, 5.311], [0.454, 0.81, 10.985], [2.865, 2.581, 6.314], [6.34, 3.605, 7.421], [8.898, 7.745, 6.235], [1.711, 3.65, 5.877], [1.023, 4.974, 6.488], [5.766, 0.5, 7.077], [2.773, 5.058, 12.395], [7.652, 4.589, 12.047], [5.43, 6.338, 5.952], [4.28, 2.982, 5.674], [6.84, 2.442, 10.82], [6.027, 9.98, 8.327], [9.657, 0.68, 8.007], [9.698, 3.175, 11.119], [5.428, 6.012, 7.567], [2.886, 7.628, 7.803], [1.308, 4.886, 8.09], [4.14, 4.571, 13.293], [1.372, 6.358, 10.498], [9.919, 5.189, 6.296], [6.467, 0.216, 9.68], [10.009, 4.909, 13.084], [6.574, 5.019, 8.204], [10.076, 2.051, 8.802], [5.82, 3.424, 5.88], [1.595, 3.016, 10.063], [6.886, 0.861, 11.086], [3.663, 0.218, 13.945], [2.825, 5.701, 10.898], [6.456, 7.503, 5.522], [6.064, 0.653, 12.512], [9.425, 5.814, 10.602], [7.07, 8.876, 7.737], [3.846, 6.947, 11.06], [6.44, 3.965, 11.179], [6.379, 4.793, 9.776], [9.25, 4.604, 11.732], [4.996, 10.091, 13.247], [9.812, 10.008, 10.929], [3.097, 2.569, 7.913], [2.08, 8.963, 5.717], [1.762, 10.338, 6.547], [2.645, 7.499, 6.198], [8.332, 1.097, 7.197], [2.472, 10.2, 7.991], [7.482, 9.965, 5.377], [10.321, 6.966, 8.247], [2.516, 8.96, 10.196], [4.007, 6.961, 5.509], [10.435, 6.884, 9.882], [4.564, 9.263, 11.912], [2.395, 1.121, 5.793], [9.473, 10.15, 9.233], [3.35, 4.744, 9.688], [0.201, 0.15, 6.877], [9.241, 6.435, 7.125], [7.943, 5.784, 7.817], [0.194, 2.247, 10.268], [3.154, 8.936, 8.725], [10.12, 8.303, 10.621], [2.342, 3.776, 8.857], [5.884, 4.93, 5.224], [5.651, 4.142, 21.759], [5.653, 7.642, 21.752], [8.178, 0.648, 21.953], [0.063, 7.691, 19.695], [8.176, 7.646, 21.95], [4.394, 0.642, 23.336], [5.562, 0.83, 19.533], [9.644, 4.144, 23.348], [2.924, 7.639, 21.943], [8.707, 7.863, 14.517], [4.256, 10.477, 18.284], [0.404, 0.655, 21.755], [1.152, 1.521, 15.055], [0.759, 6.532, 15.228], [4.396, 4.14, 23.342], [9.885, 7.662, 16.062], [2.801, 9.195, 18.209], [5.684, 2.394, 23.716], [1.714, 5.965, 20.108], [0.4, 4.142, 21.765], [9.644, 7.645, 23.337], [8.311, 5.657, 18.311], [0.561, 4.258, 19.497], [3.245, 2.388, 23.771], [9.489, 9.471, 19.805], [8.915, 9.637, 16.567], [0.436, 9.397, 23.699], [1.466, 0.275, 17.799], [1.813, 9.393, 22.232], [0.402, 7.641, 21.755], [2.928, 0.645, 21.946], [3.246, 9.39, 23.757], [3.465, 7.658, 16.982], [0.446, 0.567, 19.635], [5.687, 4.025, 19.593], [3.686, 3.484, 14.358], [8.495, 5.9, 23.77], [9.648, 0.646, 23.34], [5.655, 0.652, 21.757], [1.808, 2.392, 22.245], [1.604, 9.401, 20.064], [5.684, 9.393, 23.704], [1.248, 2.402, 20.058], [7.06, 5.894, 22.242], [10.457, 0.562, 16.377], [8.176, 4.145, 21.962], [4.517, 2.524, 19.162], [3.246, 5.895, 23.768], [5.614, 7.48, 19.601], [7.063, 9.397, 22.24], [9.598, 1.104, 18.317], [6.672, 7.778, 17.928], [7.996, 9.38, 18.366], [4.566, 5.624, 18.992], [4.393, 7.639, 23.332], [1.808, 5.889, 22.244], [8.497, 9.396, 23.768], [2.779, 6.23, 18.336], [0.435, 5.897, 23.716], [7.06, 2.396, 22.247], [0.655, 9.397, 15.279], [9.164, 7.607, 18.155], [6.95, 2.394, 20.1], [6.586, 9.366, 20.05], [9.492, 3.928, 18.263], [3.716, 7.97, 19.506], [8.709, 5.878, 16.37], [1.218, 7.677, 18.073], [8.496, 2.395, 23.776], [5.684, 5.894, 23.708], [0.436, 2.392, 23.719], [2.925, 4.141, 21.959], [3.452, 1.799, 15.868], [8.061, 2.388, 17.67], [8.139, 10.179, 14.027], [9.701, 5.841, 19.839], [6.562, 6.991, 15.208], [4.777, 5.876, 14.018], [10.166, 9.722, 12.598], [6.843, 4.216, 17.952], [6.882, 0.598, 18.029], [1.739, 4.592, 17.877], [2.233, 8.444, 12.74], [6.911, 5.896, 20.078], [1.447, 10.437, 13.546], [10.464, 7.273, 12.913], [10.472, 4.173, 15.304], [9.009, 1.924, 15.833], [2.958, 7.273, 14.728]]}, "structure_after_r2SCAN": {"cell_angstrom": [10.5, 10.5, 29.0], "elements": "Si Si O O O O O Si O O Si O O O Si O O O Si O O Si Si O O O O Si O O O O Si O Si O Si O Si O O O O O Si O Si Si Si O O Si Si O O O O O O Si O O O O O Si O Si Si O Si O O O O Hf O Hf Hf Hf O O O O O O Hf Hf Hf O O O Hf Hf Hf O O O O O Hf O O O O Hf Hf O O Hf O Hf O O O Hf Hf O O O Hf Hf O O Hf O Hf Hf O Hf O Hf O O O O O O O O O O O O Sr Lu Sr O Sr O O O O O O O Lu Sr Sr O Sr", "tags": "00011101010000001100100100011011000111101101111110000000010110110001011022212212211211211212211211212222111122221212121212111122212211111111222211111111111111111", "positions_angstrom": [[7.484, 8.54, 6.189], [7.099, 0.85, 6.177], [1.597, 6.34, 5.846], [6.133, 9.077, 14.145], [5.221, 3.871, 12.037], [8.473, 0.134, 11.397], [4.735, 9.194, 8.855], [3.491, 8.384, 11.416], [6.748, 2.186, 5.311], [0.6, 0.756, 10.879], [2.865, 2.581, 6.314], [6.34, 3.605, 7.421], [8.898, 7.745, 6.235], [1.711, 3.65, 5.877], [1.023, 4.974, 6.488], [5.766, 0.5, 7.077], [2.94, 5.087, 12.302], [7.755, 4.564, 12.027], [5.43, 6.338, 5.952], [4.28, 2.982, 5.674], [7.02, 2.415, 10.765], [6.027, 9.98, 8.327], [9.657, 0.68, 8.007], [9.768, 3.061, 11.195], [5.428, 6.012, 7.567], [2.886, 7.628, 7.803], [1.308, 4.886, 8.09], [4.273, 4.536, 13.21], [1.485, 6.371, 10.446], [9.919, 5.189, 6.296], [6.539, 0.19, 9.668], [10.16, 4.894, 13.032], [6.574, 5.019, 8.204], [10.076, 2.051, 8.802], [5.82, 3.424, 5.88], [1.617, 3.045, 10.063], [7.055, 0.835, 11.038], [3.946, 0.138, 13.895], [2.949, 5.712, 10.797], [6.456, 7.503, 5.522], [6.261, 0.628, 12.473], [9.562, 5.689, 10.538], [7.07, 8.876, 7.737], [4.002, 6.938, 10.899], [6.558, 3.912, 11.152], [6.42, 4.772, 9.778], [9.358, 4.543, 11.72], [5.255, 10.005, 13.167], [9.948, 9.948, 10.868], [3.097, 2.569, 7.913], [2.08, 8.963, 5.717], [1.762, 10.338, 6.547], [2.645, 7.499, 6.198], [8.332, 1.097, 7.197], [2.472, 10.2, 7.991], [7.482, 9.965, 5.377], [10.321, 6.966, 8.247], [2.581, 8.981, 10.215], [4.007, 6.961, 5.509], [10.503, 6.831, 9.85], [4.793, 9.216, 11.81], [2.395, 1.121, 5.793], [9.553, 10.101, 9.193], [3.426, 4.718, 9.608], [0.201, 0.15, 6.877], [9.241, 6.435, 7.125], [7.943, 5.784, 7.817], [0.252, 2.211, 10.25], [3.154, 8.936, 8.725], [10.167, 8.239, 10.585], [2.356, 3.775, 8.835], [5.884, 4.93, 5.224], [6.134, 4.041, 21.516], [6.136, 7.542, 21.51], [8.661, 0.548, 21.71], [0.531, 7.593, 19.466], [8.658, 7.546, 21.707], [4.877, 0.541, 23.094], [6.025, 0.731, 19.302], [10.127, 4.044, 23.106], [3.407, 7.538, 21.701], [9.052, 7.797, 14.387], [4.714, 10.377, 18.077], [0.886, 0.554, 21.512], [1.499, 1.49, 14.896], [1.164, 6.484, 15.052], [4.878, 4.04, 23.099], [10.263, 7.567, 15.892], [3.271, 9.088, 17.995], [6.167, 2.294, 23.473], [2.205, 5.847, 19.866], [0.883, 4.042, 21.522], [10.127, 7.545, 23.094], [8.787, 5.52, 18.11], [1.044, 4.148, 19.258], [3.728, 2.287, 23.528], [9.98, 9.386, 19.568], [9.336, 9.536, 16.408], [0.919, 9.296, 23.456], [1.937, 0.176, 17.566], [2.295, 9.292, 21.989], [0.885, 7.54, 21.512], [3.411, 0.545, 21.703], [3.728, 9.29, 23.514], [3.957, 7.565, 16.787], [0.937, 0.477, 19.393], [6.145, 3.922, 19.347], [3.71, 3.543, 14.324], [8.977, 5.8, 23.527], [10.13, 0.546, 23.097], [6.138, 0.552, 21.514], [2.291, 2.292, 22.002], [2.09, 9.302, 19.833], [6.167, 9.293, 23.461], [1.752, 2.304, 19.829], [7.543, 5.794, 21.999], [10.86, 0.471, 16.188], [8.659, 4.045, 21.719], [4.988, 2.425, 18.89], [3.729, 5.794, 23.525], [6.065, 7.367, 19.362], [7.546, 9.296, 21.998], [10.076, 1.058, 18.119], [7.1, 7.696, 17.695], [8.433, 9.258, 18.174], [5.032, 5.522, 18.759], [4.876, 7.539, 23.089], [2.291, 5.789, 22.001], [8.98, 9.295, 23.525], [3.244, 6.122, 18.096], [0.918, 5.796, 23.473], [7.543, 2.296, 22.004], [1.031, 9.334, 15.096], [9.589, 7.49, 17.988], [7.411, 2.303, 19.866], [7.052, 9.262, 19.836], [9.968, 3.807, 18.044], [4.17, 7.85, 19.286], [9.156, 5.766, 16.184], [1.676, 7.577, 17.844], [8.979, 2.294, 23.533], [6.167, 5.793, 23.466], [0.919, 2.291, 23.476], [3.408, 4.041, 21.716], [3.728, 1.789, 15.815], [8.502, 2.286, 17.45], [8.416, 10.123, 13.951], [10.199, 5.728, 19.618], [6.945, 6.808, 14.972], [5.022, 5.802, 13.88], [10.388, 9.686, 12.517], [7.29, 4.112, 17.711], [7.343, 0.499, 17.822], [2.22, 4.47, 17.633], [2.48, 8.423, 12.666], [7.388, 5.794, 19.839], [1.73, 10.428, 13.355], [10.775, 7.217, 12.792], [11.016, 4.081, 15.082], [9.352, 1.753, 15.608], [3.333, 7.328, 14.574]]}, "run_times": ["melt and quench of 2 cells with the learned potential PET-MAD, 64 runs (161 atoms): 2,335 to 5,266 s each on 4 vCPUs (AMD EPYC, Intel Xeon).", "r²SCAN relaxation, 128 runs (161 atoms): 110 to 1,275 s each on 16 vCPUs (AMD EPYC, Intel Xeon).", "HSE06 single point, 4 runs (161 atoms): 382 to 676 s each on 16 vCPUs (AMD EPYC)."]}